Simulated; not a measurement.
{"formula": "Pd2Pt5Sn", "space_group": "Pbam", "property": "orbital make-up of the electronic states", "method": {"name": "r²SCAN, with Löwdin's projections of the states", "program": "our DFT code", "known_error": "In our tests on 61 crystals, our DFT code and VASP agreed within 0.05 eV on a centre and 1 point on a share nine times in ten, but another choice of orbitals often changes a share by 10 to 60% of itself, and typically moves a centre by 0.1 eV, or by 0.3 for an early metal's d and 0.7 for a metal's p."}, "notes": ["Our DFT code projects the states on free atoms' orbitals, made orthogonal by Löwdin's method, and our own script averages over energy, so counts and shares are approximate.", "A shell's centre is the mean energy of the middle 80% of its filled states, over all its element's atoms, and its marks are the means around their 10% and 90% points. Its count includes its share of the bonds, so a formally empty shell has one too.", "Energies are from the Fermi level, and states are counted down to −12 eV, or −17 for Sn 5s and Sn 5p. A shell may have gaps between its marks, so its centre is a mean and needn't be a level. Weight in a distant band can pull a mark far out, and the centre too.", "Densities of states are of both spins, and are converged to about 5%, except beside narrow peaks and in dips. Those at the Fermi level are averaged over about 0.1 eV, so beside a steep edge they take in its tail.", "The rest of the states lies in shells that aren't named, such as most elements' outer s, or in no orbital, as between the atoms. Most metals' empty p shells aren't projected on, so their neighbours' counts and shares take in part of that weight.", "These states are calculated without spin–orbit coupling, which would split Pt 5d and Sn 5p."], "values": {"filled_shells": {"Pd 4d": {"electrons_per_atom": 9.3, "centre_eV": -2.91, "lower_mark_eV": -5.4, "upper_mark_eV": -0.7}, "Pt 5d": {"electrons_per_atom": 9.0, "centre_eV": -3.14, "lower_mark_eV": -5.6, "upper_mark_eV": -0.7}, "Sn 5s": {"electrons_per_atom": 1.3, "centre_eV": -8.7, "lower_mark_eV": -10.3, "upper_mark_eV": -2.5}, "Sn 5p": {"electrons_per_atom": 2.5, "centre_eV": -4.95, "lower_mark_eV": -7.2, "upper_mark_eV": -1.8}}, "states_at_the_fermi_level_per_eV_per_atom": 0.78, "mean_states_per_eV_per_atom_in_ranges_from_the_fermi_level": {"−1.5 to 0 eV": 1.25, "−0.3 to 0 eV": 1.24, "0 to 0.3 eV": 0.6, "0 to 1.5 eV": 0.43}, "shares_at_the_fermi_level_percent": {"Pt 5d": 68, "Pd 4d": 23, "Sn 5p": 2, "Sn 5s": 1, "the rest": 5}, "states_at_the_fermi_level_per_eV_per_atom_of_its_element": {"Pd 4d": 0.72, "Pt 5d": 0.85, "Sn 5s": 0.062, "Sn 5p": 0.14}}, "structure": {"cell": {"a": 5.597, "b": 11.204, "c": 3.994}, "sites": [["Pd", "4g", 0.238, 0.3777, 0], ["Pt", "2b", 0, 0, 0.5], ["Pt", "4g", 0.2357, 0.128, 0], ["Pt", "4h", 0.0148, 0.7482, 0.5], ["Sn", "2d", 0, 0.5, 0.5]], "relaxed_in": "r²SCAN", "starting_structure": "a calculated one from the Alexandria database"}, "ground_state": {"method": "r²SCAN", "program": "our DFT code", "energy_above_hull_meV_per_atom": 15, "magnetic_order": "none"}, "notes_on_the_results": {"notes": ["Within 1.5 eV of the Fermi level the density of states, per eV and atom and averaged over about 0.1 eV, is highest (1.43) at −0.20 eV. Within 1.5 eV of the Fermi level it is lowest (0.32) at +1.20 eV."]}, "run_times": {"this_property": ["Our DFT code, r²SCAN single point with density of states (16 atoms, 252 k-points, 1,224-point k-mesh for the density of states): 2.8 min on 16 vCPUs (Intel Xeon)."]}}